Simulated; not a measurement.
{"formula": "VGe2", "space_group": "P6_222", "property": "dilute substitutional solute", "of": {"solute": "B", "on_the_site_of": "Ge"}, "method": {"name": "r²SCAN supercell, relaxed in a fixed cell and corrected for its strain", "program": "dft", "known_error": "In pure non-magnetic metals, plain r²SCAN missed 22 measured heats of solution by 0.13 eV on average and up to 0.5, 32 changes of volume by 0.6 Å³ and up to 3.8, with transition metals' the worst, and 18 bindings with a vacancy by 0.07 eV and up to 0.2, and all three heats at saturation were 0.3 to 0.7 eV too high; no compound was checked; no magnet was checked in this functional."}, "notes": ["One atom of B took the place of one of Ge in a ferromagnetic supercell of 72 atoms that repeats every 9.6 Å, and the atoms were relaxed in the fixed cell."], "caution": "The crystal's structure or ground state is in some doubt; see the notes after the results.", "values": {"replaces": "Ge", "heat_of_solution_from_its_element_eV": 1.27, "chemical_potential_of_the_replaced_atom_for_that_heat_from_its_element_eV": 0.0, "heat_of_solution_at_saturation_eV": 2.59, "change_of_volume_Å3_per_solute_atom": -9.2}, "structure": {"cell": {"a": 4.775, "c": 6.582}, "sites": [["V", "3c", 0.5, 0, 0], ["Ge", "6i", 0.1662, 0.3324, 0]], "relaxed_in": "r²SCAN", "starting_structure": "a calculated one from the Materials Project"}, "ground_state": {"method": "r²SCAN", "program": "dft", "energy_above_hull_meV_per_atom": 95, "magnetic_order": "ferromagnetic"}, "notes_on_the_results": {"notes": ["Its heat of solution on Ge is 1.27 eV, counted from α-rhombohedral B (space group R-3m). By these energies the host lies above a mixture of other phases, and so can't grow in equilibrium. The conditions that those would set stand in for its growth, with a chemical potential, counted from the element at 0 K, of 0.00 eV for Ge. At saturation the heat on Ge is 2.59 eV, with chemical potentials, counted from the elements at 0 K, of −1.32 eV for B and 0.00 eV for Ge, in equilibrium with elemental Ge, solid V₅Ge₃ from the Materials Project and solid V₁₀Ge₆B (structure by analogy). That heat depends on how stable solid V₁₀Ge₆B really is, for which only a predicted structure was used. The higher the heat at saturation, the less dissolves there. The other elements' sites weren't calculated, and may be cheaper. The host lies 95 meV per atom above its competing phases of other formulas, and is taken as level with them for the chemical potentials, which is a convention: setting them by the host and some of those phases could move a heat by many times that much.", "Relaxing moves the nearest atoms: 5 Ge by 0.10 to 0.20 Å inwards; 5 V by 0.06 Å inwards on average. The B ends 0.13 Å off the site, and as nearest neighbours has 5 Ge at 2.42 to 2.79 Å and 5 V at 2.45 to 2.82 Å. By the cell's stress and the host's bulk modulus, each atom of B would shrink the crystal by 9.2 Å³, or 64% of a mean atom's volume. For the fixed cell's strain, 0.02 eV has been taken off its energy there. For a large misfit, larger cells changed the heats by up to 0.2 eV in our three tests, and may change them by more. The B has next to no moment. It changes the crystal's net moment by −0.97 μB.", "No site between the atoms was calculated, and B usually prefers one in a metal. The cell was relaxed again after the B had been pushed 0.3 Å off its place, so that no symmetry could hold it. That gained no more than 0.02 eV. A lower form may still have been missed. Zero-point motion and the entropy of vibrations are left out.", "The remaining notes are on the crystal's structure and ground state.", "Learned potentials relaxed some other structures of this formula and put them higher, and DFT didn't calculate them, so one may still be lower.", "DFT often gives a metal weak moments that the real one lacks, so this one's may not be real."]}, "run_times": {"this_property": ["Choice of a supercell: 3 s on 16 vCPUs (AMD EPYC).", "r²SCAN single point (9 atoms, 1,440 k-points, spin-polarised): 17 s on 16 vCPUs (AMD EPYC).", "r²SCAN single point, 2 runs (9 atoms, 1,440 k-points, spin-polarised): 36 to 78 s each on 4 vCPUs (Intel Xeon).", "r²SCAN single point (72 atoms, 180 k-points, spin-polarised): 15 min on 16 vCPUs (AMD EPYC).", "r²SCAN relaxation in a fixed cell, 3 runs (72 atoms, 18 k-points, spin-polarised): from 2.7 min (4 steps) to 6.9 min (6 steps) on 16 vCPUs (AMD EPYC), summing to 13 min.", "Together these used 7.8 vCPU-hours.", "Its runs, timed or not, include those on the perfect crystal, but not any shared ones behind its elements' energies and its competing phases."]}}